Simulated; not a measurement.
{"material": "Ta on InAlAs₂(110)", "family": "semiconductors under one contact", "design": {"semiconductor": "InAlAs2", "face": "(110)", "contact": "Ta"}, "name": "Ta on InAlAs₂(110)", "semiconductor": "InAlAs2", "semiconductor_face": "(110)", "contact": "Ta", "contact_structure": "bcc", "contact_space_group": "Im-3m", "spin": "none, so any magnetic order is left out", "terminating_element": null, "segregated_element": null, "method": "Periodic cells of alternating semiconductor and contact, each with two interfaces and its own orientation of the contact, which takes the strain. The learned potential PET-MAD chose each cell's endings and arrangement. Our DFT code then relaxed all but the semiconductor's middle in r²SCAN (PAW, 480 eV). A barrier joins r²SCAN's Fermi level to the bulk's HSE06 band edges through the electrostatic potential in that middle, with spin–orbit coupling in the valence edge. It and the interface energy are means of the cell's two interfaces. The interface energy is against the bulk semiconductor and the strained contact, whose strain energy is the learned potential's, at the chemical potentials given, which are in the middle of any range that is left free, and against the pure element for any added atoms. That with no reservoir has each cell at the potentials that favour it least, of those that the two crystals allow with the difference between the two mixed elements held as given. A relaxation has settled once its forces are under 0.12 eV/Å and the next step promises under 0.03 eV, or once they are under 0.35 eV/Å and two steps have gained under 0.03 eV.", "check_against_measurements": {"summary": "The calculated electron barriers were compared with 84 published values, for cleanly laid metals and a few silicides on 16 semiconductors, and their difference between two semiconductors under one contact was 0.42 eV off (root mean square), or 0.38 eV without two partly finished cases. Diamond, SiC, GaN and ZnO were then set aside, as their barriers had been 0.6 to 1.2 eV off in separate checks of changing the contact, and on the other eleven it was 0.30 eV off, against 0.58 eV for predicting none, with barriers that were 0.16 eV too low on average, and nearly 0.4 eV on ZnS, ZnTe and CdTe. The difference between two contacts on one III–V crystal was worse than predicting none, and so was that between two nitrides or other such compounds on Si or Ge. On Ge, counting a later comparison, six of the seven contacts that were calculated under 0.35 eV measure 0.49 to 0.60. The ordered alloys, InAs, GaSb, AlSb, AlP, BP, BAs, BeTe, CdSe, the polar faces of CdS, compound contacts on any of these but Si and Ge, hole barriers, interface energies and the effect of changing the face are unchecked.", "properties": {"electron barrier": {"bar": "missed, with an error in a change of 0.42 eV, against a bar of 0.40 and 1.50 for predicting no change, once two partly finished cases are counted", "least_change_taken_as_resolved": "0.45 eV"}}, "failed": {"a barrier's change between two contacts on one III–V crystal": "an error in a change of 0.22 eV, against a bar of 0.40 and 0.17 for predicting no change", "a barrier's change between two nitrides or other such compounds on Si or Ge": "an error in a change of 0.36 eV, against a bar of 0.40 and 0.26 for predicting no change"}}, "notes": ["arsenic's chemical potential is against its layers as r²SCAN relaxed them, which lie much further apart than in grey arsenic", "every interface is clean and at 0 K; the search lets the outer 3 to 4 Å of each crystal mix, which for a reactive metal can take up most or all of the contact, as that may be only 11 Å thick", "the search is short and can miss the lowest arrangement, and the barriers have no image lowering or band bending", "the k-mesh is shifted to leave out the zone's centre, so states at a band's very edge aren't sampled; a negative barrier means that the Fermi level lies in the band, and its size is rough", "VASP supplied the band edges' small steps from the k-mesh to the true extrema, and the spin–orbit shift", "the two mixed elements' chemical potentials differ as the energies of formation of InAs and AlAs do, or as nearly as the contact allows", "InAlAs₂ is an ordered crystal, which stands for the alloy with equal parts"], "caution": "Some of these results are doubtful; see the notes after them.", "electron_barrier_eV": 0.66, "hole_barrier_eV": 0.7, "hse06_band_gap_eV": 1.36, "interface_energy_J_per_m2": 0.56, "interface_energy_with_no_reservoir_J_per_m2": 0.8, "values_are": "means over the cells", "cells_without_a_result": 0, "barrier_standard_error_eV": 0.1, "barrier_standard_error_is": "from these cells' scatter", "chemical_potentials_against_the_elements_eV": {"In": -0.37, "Al": -0.85, "As": -0.37, "Ta": 0.0}, "cells": [{"contact_face": "(100)", "contact_strains_percent": [2.8, -2.9], "area_angstrom2": 98.1, "formula": "Al21As48In21Ta72", "electron_barrier_eV": 0.56, "hole_barrier_eV": 0.8, "interface_energy_J_per_m2": 0.52, "k_mesh": [4, 4, 1], "largest_force_eV_per_angstrom": 0.08, "relaxation_settled": true, "thickest_mixed_layer_angstrom": 0.0, "contact_atoms": 72, "contact_atoms_over_3.6_angstrom_from_the_semiconductors": 39, "structure_from_the_learned_potential": {"lattice_angstrom": [[8.311, 5.901, 0.0], [-8.311, 5.901, 0.0], [0.838, 4.921, 35.667]], "species": ["Ta", "Ta", "Ta", "Ta", "Ta", "Ta", "Ta", "Ta", "Ta", "Ta", "Ta", "Ta", "Ta", "Ta", "Ta", "Ta", "Ta", "Ta", "As", "As", "As", "As", "As", "As", "Al", "As", "In", "In", "In", "In", "Al", "Al", "Al", "Al", "As", "As", "As", "As", "As", "As", "As", "As", "In", "In", "In", "In", "Al", "As", "Al", "As", "Al", "As", "Al", "As", "As", "As", "As", "As", "In", "In", "In", "In", "Al", "As", "Al", "As", "Al", "As", "Al", "As", "As", "As", "As", "As", "In", "In", "In", "In", "Al", "As", "Al", "As", "Al", "As", "Al", "As", "As", "As", "As", "As", "In", "In", "In", "As", "In", "Al", "Al", "Al", "Al", "As", "In", "As", "As", "As", "As", "As", "As", "As", "Ta", "Ta", "Ta", "Ta", "Ta", "Ta", "Ta", "Ta", "Ta", "Ta", "Ta", "Ta", "Ta", "Ta", "Ta", "Ta", "Ta", "Ta", "Ta", "Ta", "Ta", "Ta", "Ta", "Ta", "Ta", "Ta", "Ta", "Ta", "Ta", "Ta", "Ta", "Ta", "Ta", "Ta", "Ta", "Ta", "Ta", "Ta", "Ta", "Ta", "Ta", "Ta", "Ta", "Ta", "Ta", "Ta", "Ta", "Ta", "Ta", "Ta", "Ta", "Ta", "Ta", "Ta"], "cartesian_positions_angstrom": [[1.768, 4.064, -13.764], [0.894, 8.668, -13.766], [-1.887, 10.614, -13.768], [-5.552, 5.37, -13.771], [-3.768, 7.997, -13.74], [3.619, 6.738, -13.752], [-2.856, 3.456, -13.752], [-0.057, 1.464, -13.754], [-0.996, 6.013, -13.72], [0.496, 10.983, -12.208], [5.935, 7.063, -12.227], [-6.083, 7.597, -12.16], [4.134, 4.438, -12.091], [-0.603, 3.683, -12.074], [-1.466, 8.305, -12.04], [1.327, 6.368, -12.042], [-3.351, 5.661, -11.971], [3.253, 9.115, -11.989], [1.814, 4.025, -11.023], [0.871, 8.706, -11.003], [-1.775, 10.748, -10.942], [-3.86, 7.956, -10.908], [3.694, 6.761, -10.93], [-1.014, 5.955, -10.91], [-0.067, 1.33, -10.692], [-4.167, 4.611, -9.569], [-2.504, 2.579, -9.602], [-3.236, 9.555, -8.733], [1.637, 9.767, -8.66], [0.466, 3.542, -8.711], [-4.123, 5.979, -7.349], [0.052, 5.929, -7.269], [0.228, 11.769, -7.27], [4.208, 5.882, -7.235], [-2.054, 7.372, -7.428], [2.127, 7.312, -7.415], [-6.207, 7.47, -7.433], [6.333, 7.166, -7.335], [-4.156, 4.554, -5.194], [0.0, 10.455, -5.194], [0.0, 4.554, -5.194], [4.156, 4.554, -5.194], [2.078, 8.852, -5.194], [-2.078, 8.852, -5.194], [-2.078, 2.951, -5.194], [2.078, 2.951, -5.194], [-4.156, 5.901, -3.117], [2.078, 7.249, -3.117], [8.311, 5.901, -3.117], [-2.078, 7.249, -3.117], [0.0, 5.901, -3.117], [6.233, 7.249, -3.117], [4.156, 5.901, -3.117], [-6.233, 7.249, -3.117], [-4.156, 4.554, -1.039], [0.0, 10.455, -1.039], [0.0, 4.554, -1.039], [4.156, 4.554, -1.039], [2.078, 8.852, -1.039], [-2.078, 8.852, -1.039], [-2.078, 2.951, -1.039], [2.078, 2.951, -1.039], [-4.156, 5.901, 1.039], [2.078, 7.249, 1.039], [8.311, 5.901, 1.039], [-2.078, 7.249, 1.039], [0.0, 5.901, 1.039], [6.233, 7.249, 1.039], [4.156, 5.901, 1.039], [-6.233, 7.249, 1.039], [-4.156, 4.554, 3.117], [0.0, 10.455, 3.117], [0.0, 4.554, 3.117], [4.156, 4.554, 3.117], [2.078, 8.852, 3.117], [-2.078, 8.852, 3.117], [-2.078, 2.951, 3.117], [2.078, 2.951, 3.117], [-4.156, 5.901, 5.194], [2.078, 7.249, 5.194], [8.311, 5.901, 5.194], [-2.078, 7.249, 5.194], [0.0, 5.901, 5.194], [6.233, 7.249, 5.194], [4.156, 5.901, 5.194], [-6.233, 7.249, 5.194], [-4.284, 4.218, 7.083], [-0.064, 10.397, 7.185], [4.404, 4.773, 7.355], [-0.247, 4.934, 7.377], [-2.003, 2.937, 7.334], [-2.078, 8.595, 7.561], [1.824, 8.507, 7.512], [-5.936, 7.417, 7.744], [2.027, 4.059, 8.166], [-7.792, 6.176, 8.807], [-0.168, 6.972, 8.889], [-4.361, 5.583, 9.041], [5.048, 6.234, 9.18], [-1.236, 1.767, 9.687], [-4.125, 8.138, 10.085], [-6.264, 5.43, 10.8], [3.09, 6.714, 10.766], [-3.501, 3.49, 10.83], [-1.508, 5.98, 10.832], [1.226, 3.998, 10.833], [0.285, 8.694, 10.88], [5.89, 4.632, 10.922], [-1.106, 3.617, 11.851], [-3.854, 5.794, 11.904], [5.452, 7.056, 11.938], [0.792, 6.344, 11.949], [2.586, 8.995, 11.978], [3.52, 4.397, 12.028], [-0.163, 10.978, 12.078], [1.687, 1.778, 12.078], [-1.963, 8.276, 12.123], [-3.392, 3.455, 13.617], [-4.33, 8.003, 13.612], [3.112, 6.689, 13.619], [-1.517, 5.973, 13.639], [-0.597, 1.451, 13.64], [-6.143, 5.387, 13.668], [1.212, 4.067, 13.658], [5.841, 4.744, 13.69], [0.304, 8.655, 13.678], [1.704, 1.775, 15.284], [3.539, 4.409, 15.28], [5.383, 7.035, 15.283], [-3.844, 5.714, 15.281], [-1.995, 8.314, 15.286], [-0.146, 10.955, 15.296], [-1.083, 3.735, 15.275], [0.78, 6.348, 15.268], [2.626, 8.987, 15.262], [-6.145, 5.382, 16.954], [-4.303, 8.005, 16.952], [5.856, 4.733, 16.948], [-3.382, 3.419, 16.948], [-1.53, 6.028, 16.949], [0.321, 8.66, 16.951], [-0.612, 1.449, 16.963], [1.233, 4.068, 16.951], [3.086, 6.698, 16.95], [2.627, 8.997, 18.62], [-3.843, 5.71, 18.613], [-1.992, 8.337, 18.593], [5.396, 7.031, 18.616], [-1.074, 3.735, 18.619], [0.779, 6.368, 18.599], [-0.141, 10.962, 18.616], [1.7, 1.774, 18.615], [3.552, 4.403, 18.596], [3.09, 6.709, 20.275], [-3.378, 3.419, 20.298], [-1.532, 6.039, 20.267], [5.87, 4.744, 20.269], [-0.613, 1.438, 20.312], [1.239, 4.068, 20.267], [0.316, 8.67, 20.275], [-6.15, 5.391, 20.31], [-4.299, 8.008, 20.262]]}, "structure_relaxed_in_r2scan": {"lattice_angstrom": [[8.311, 5.901, 0.0], [-8.311, 5.901, 0.0], [0.873, 4.874, 35.667]], "species": ["Ta", "Ta", "Ta", "Ta", "Ta", "Ta", "Ta", "Ta", "Ta", "Ta", "Ta", "Ta", "Ta", "Ta", "Ta", "Ta", "Ta", "Ta", "As", "As", "As", "As", "As", "As", "Al", "As", "In", "In", "In", "In", "Al", "Al", "Al", "Al", "As", "As", "As", "As", "As", "As", "As", "As", "In", "In", "In", "In", "Al", "As", "Al", "As", "Al", "As", "Al", "As", "As", "As", "As", "As", "In", "In", "In", "In", "Al", "As", "Al", "As", "Al", "As", "Al", "As", "As", "As", "As", "As", "In", "In", "In", "In", "Al", "As", "Al", "As", "Al", "As", "Al", "As", "As", "As", "As", "As", "In", "In", "In", "As", "In", "Al", "Al", "Al", "Al", "As", "In", "As", "As", "As", "As", "As", "As", "As", "Ta", "Ta", "Ta", "Ta", "Ta", "Ta", "Ta", "Ta", "Ta", "Ta", "Ta", "Ta", "Ta", "Ta", "Ta", "Ta", "Ta", "Ta", "Ta", "Ta", "Ta", "Ta", "Ta", "Ta", "Ta", "Ta", "Ta", "Ta", "Ta", "Ta", "Ta", "Ta", "Ta", "Ta", "Ta", "Ta", "Ta", "Ta", "Ta", "Ta", "Ta", "Ta", "Ta", "Ta", "Ta", "Ta", "Ta", "Ta", "Ta", "Ta", "Ta", "Ta", "Ta", "Ta"], "cartesian_positions_angstrom": [[1.746, 4.107, -13.783], [0.853, 8.698, -13.781], [-1.922, 10.664, -13.782], [-5.591, 5.42, -13.79], [-3.792, 8.045, -13.762], [3.593, 6.765, -13.774], [-2.884, 3.498, -13.764], [-0.097, 1.498, -13.748], [-1.027, 6.063, -13.743], [0.501, 10.994, -12.234], [5.875, 7.125, -12.23], [-6.096, 7.633, -12.179], [4.099, 4.475, -12.109], [-0.629, 3.74, -12.122], [-1.489, 8.359, -12.064], [1.3, 6.41, -12.058], [-3.409, 5.697, -11.999], [3.228, 9.161, -12.038], [1.786, 4.055, -11.013], [0.849, 8.732, -10.983], [-1.791, 10.802, -10.934], [-3.867, 7.996, -10.902], [3.65, 6.805, -10.916], [-1.059, 5.997, -10.902], [-0.106, 1.37, -10.754], [-4.156, 4.602, -9.524], [-2.367, 2.67, -9.567], [-3.248, 9.58, -8.752], [1.619, 9.782, -8.648], [0.533, 3.552, -8.691], [-4.091, 5.996, -7.357], [0.065, 5.954, -7.255], [0.238, 11.778, -7.248], [4.206, 5.894, -7.237], [-2.033, 7.395, -7.438], [2.135, 7.32, -7.426], [-6.191, 7.468, -7.431], [6.336, 7.146, -7.322], [-4.156, 4.554, -5.194], [0.0, 10.455, -5.194], [0.0, 4.554, -5.194], [4.156, 4.554, -5.194], [2.078, 8.852, -5.194], [-2.078, 8.852, -5.194], [-2.078, 2.951, -5.194], [2.078, 2.951, -5.194], [-4.156, 5.901, -3.117], [2.078, 7.249, -3.117], [8.311, 5.901, -3.117], [-2.078, 7.249, -3.117], [0.0, 5.901, -3.117], [6.233, 7.249, -3.117], [4.156, 5.901, -3.117], [-6.233, 7.249, -3.117], [-4.156, 4.554, -1.039], [0.0, 10.455, -1.039], [0.0, 4.554, -1.039], [4.156, 4.554, -1.039], [2.078, 8.852, -1.039], [-2.078, 8.852, -1.039], [-2.078, 2.951, -1.039], [2.078, 2.951, -1.039], [-4.156, 5.901, 1.039], [2.078, 7.249, 1.039], [8.311, 5.901, 1.039], [-2.078, 7.249, 1.039], [0.0, 5.901, 1.039], [6.233, 7.249, 1.039], [4.156, 5.901, 1.039], [-6.233, 7.249, 1.039], [-4.156, 4.554, 3.117], [0.0, 10.455, 3.117], [0.0, 4.554, 3.117], [4.156, 4.554, 3.117], [2.078, 8.852, 3.117], [-2.078, 8.852, 3.117], [-2.078, 2.951, 3.117], [2.078, 2.951, 3.117], [-4.156, 5.901, 5.194], [2.078, 7.249, 5.194], [8.311, 5.901, 5.194], [-2.078, 7.249, 5.194], [0.0, 5.901, 5.194], [6.233, 7.249, 5.194], [4.156, 5.901, 5.194], [-6.233, 7.249, 5.194], [-4.304, 4.272, 7.135], [-0.095, 10.41, 7.18], [4.385, 4.778, 7.384], [-0.287, 4.964, 7.385], [-2.044, 2.958, 7.328], [-2.123, 8.623, 7.567], [1.799, 8.526, 7.518], [-6.012, 7.457, 7.7], [1.991, 4.099, 8.155], [-7.819, 6.181, 8.809], [-0.273, 7.051, 8.868], [-4.418, 5.831, 8.955], [5.042, 6.227, 9.217], [-1.28, 1.786, 9.662], [-4.172, 8.138, 10.321], [-6.228, 5.434, 10.781], [3.098, 6.723, 10.741], [-3.47, 3.459, 10.782], [-1.49, 5.969, 10.818], [1.267, 3.946, 10.796], [0.346, 8.652, 10.865], [5.91, 4.598, 10.903], [-1.068, 3.607, 11.877], [-3.817, 5.729, 11.952], [5.484, 7.027, 11.979], [0.827, 6.296, 11.999], [2.629, 8.986, 12.003], [3.544, 4.417, 12.079], [-0.146, 10.959, 12.107], [1.669, 1.748, 12.116], [-1.897, 8.255, 12.152], [-3.353, 3.414, 13.627], [-4.285, 7.98, 13.613], [3.132, 6.683, 13.644], [-1.491, 5.96, 13.661], [-0.595, 1.431, 13.66], [-6.132, 5.37, 13.672], [1.238, 4.037, 13.668], [5.874, 4.711, 13.701], [0.354, 8.631, 13.699], [1.729, 1.764, 15.283], [3.561, 4.384, 15.283], [5.404, 7.008, 15.287], [-3.822, 5.695, 15.27], [-1.962, 8.284, 15.305], [-0.129, 10.934, 15.319], [-1.061, 3.719, 15.282], [0.808, 6.33, 15.285], [2.649, 8.976, 15.288], [-6.127, 5.371, 16.947], [-4.281, 7.986, 16.943], [5.875, 4.714, 16.953], [-3.369, 3.402, 16.935], [-1.519, 6.002, 16.948], [0.342, 8.636, 16.965], [-0.602, 1.432, 16.966], [1.244, 4.056, 16.94], [3.096, 6.688, 16.957], [2.634, 8.99, 18.605], [-3.837, 5.71, 18.601], [-1.985, 8.324, 18.585], [5.403, 7.016, 18.608], [-1.065, 3.727, 18.603], [0.792, 6.35, 18.601], [-0.136, 10.95, 18.61], [1.718, 1.766, 18.593], [3.558, 4.396, 18.575], [3.095, 6.698, 20.254], [-3.37, 3.414, 20.268], [-1.537, 6.037, 20.25], [5.876, 4.743, 20.256], [-0.606, 1.436, 20.282], [1.248, 4.056, 20.246], [0.321, 8.661, 20.268], [-6.143, 5.382, 20.284], [-4.299, 8.002, 20.25]]}}, {"contact_face": "(110)", "contact_strains_percent": [3.1, 2.7], "area_angstrom2": 49.0, "formula": "Al9As24In10Ta37", "electron_barrier_eV": 0.76, "hole_barrier_eV": 0.6, "interface_energy_J_per_m2": 0.6, "rough_electron_barriers_at_the_semiconductors_upper_and_lower_faces_from_the_field_in_its_middle_eV": [0.84, 0.68], "depth_of_the_deepest_atom_whose_bonding_differs_from_the_bulks_angstrom": 4.4, "k_mesh": [4, 4, 1], "largest_force_eV_per_angstrom": 0.115, "relaxation_settled": true, "thickest_mixed_layer_angstrom": 0.4, "contact_atoms": 37, "contact_atoms_over_3.6_angstrom_from_the_semiconductors": 24, "structure_from_the_learned_potential": {"lattice_angstrom": [[0.0, 5.901, 0.0], [-8.311, 0.0, 0.0], [-3.66, -3.365, 35.419]], "species": ["Ta", "Ta", "Ta", "Ta", "Ta", "Ta", "Ta", "Ta", "Ta", "Ta", "Ta", "Ta", "As", "As", "As", "As", "Ta", "In", "Al", "Al", "As", "As", "As", "As", "In", "In", "Al", "As", "Al", "As", "As", "As", "In", "In", "Al", "As", "Al", "As", "As", "As", "In", "In", "Al", "As", "Al", "As", "As", "In", "As", "In", "In", "Al", "As", "As", "As", "As", "Ta", "Ta", "Ta", "Ta", "Ta", "Ta", "Ta", "Ta", "Ta", "Ta", "Ta", "Ta", "Ta", "Ta", "Ta", "Ta", "Ta", "Ta", "Ta", "Ta", "Ta", "Ta", "Ta", "Ta"], "cartesian_positions_angstrom": [[-1.934, 2.277, -14.286], [-1.916, 5.226, -14.275], [-4.71, 1.316, -14.256], [-7.466, 3.275, -14.249], [-7.437, 6.217, -14.188], [-4.711, 4.272, -14.189], [-3.254, 6.152, -12.041], [-0.556, 1.267, -12.001], [-3.363, 3.217, -12.01], [-0.577, 4.181, -12.004], [-6.116, 2.36, -11.947], [-6.098, 5.31, -11.853], [-4.552, 1.368, -10.161], [-7.78, 2.797, -9.995], [-7.943, 5.757, -9.904], [-2.247, 4.716, -10.045], [-2.0, 2.14, -9.814], [-4.963, 4.091, -9.303], [-4.287, 5.918, -7.2], [-8.246, 6.078, -7.223], [-6.215, 1.527, -7.346], [-2.132, 1.339, -7.32], [-4.156, 4.554, -5.194], [0.0, 4.554, -5.194], [-6.233, 2.951, -5.194], [-2.078, 2.951, -5.194], [-4.156, 0.0, -3.117], [-6.233, 1.348, -3.117], [0.0, 0.0, -3.117], [-2.078, 1.348, -3.117], [-4.156, 4.554, -1.039], [0.0, 4.554, -1.039], [-6.233, 2.951, -1.039], [-2.078, 2.951, -1.039], [-4.156, 0.0, 1.039], [-6.233, 1.348, 1.039], [0.0, 0.0, 1.039], [-2.078, 1.348, 1.039], [-4.156, 4.554, 3.117], [0.0, 4.554, 3.117], [-6.233, 2.951, 3.117], [-2.078, 2.951, 3.117], [-4.156, 0.0, 5.194], [-6.233, 1.348, 5.194], [0.0, 0.0, 5.194], [-2.078, 1.348, 5.194], [-8.295, 4.811, 7.306], [-1.902, 3.093, 7.076], [-4.126, 4.458, 7.288], [-6.368, 3.092, 7.222], [-1.233, 1.889, 9.532], [-4.115, 5.064, 9.696], [-3.904, 1.596, 10.131], [-6.714, 5.841, 10.136], [-6.814, 2.875, 10.156], [-1.52, 4.838, 10.216], [-8.312, 0.873, 11.991], [-2.83, 3.019, 12.023], [-8.341, 3.845, 12.016], [-2.838, 5.943, 12.098], [-5.559, 1.867, 12.11], [-5.541, 4.787, 12.145], [-1.415, 1.903, 14.293], [-1.42, 4.852, 14.332], [-6.977, 5.829, 14.325], [-6.966, 2.879, 14.352], [-4.183, 0.906, 14.377], [-4.173, 3.855, 14.365], [-8.353, 0.912, 16.605], [-8.354, 3.856, 16.611], [-2.794, 2.864, 16.621], [-5.58, 1.886, 16.635], [-2.8, 5.819, 16.628], [-5.583, 4.835, 16.621], [-1.421, 1.887, 18.91], [-1.424, 4.839, 18.901], [-4.185, 3.836, 18.902], [-6.971, 2.872, 18.889], [-4.189, 0.886, 18.889], [-6.977, 5.825, 18.898]]}, "structure_relaxed_in_r2scan": {"lattice_angstrom": [[0.0, 5.901, 0.0], [-8.311, 0.0, 0.0], [-3.57, -3.32, 35.734]], "species": ["Ta", "Ta", "Ta", "Ta", "Ta", "Ta", "Ta", "Ta", "Ta", "Ta", "Ta", "Ta", "As", "As", "As", "As", "Ta", "In", "Al", "Al", "As", "As", "As", "As", "In", "In", "Al", "As", "Al", "As", "As", "As", "In", "In", "Al", "As", "Al", "As", "As", "As", "In", "In", "Al", "As", "Al", "As", "As", "In", "As", "In", "In", "Al", "As", "As", "As", "As", "Ta", "Ta", "Ta", "Ta", "Ta", "Ta", "Ta", "Ta", "Ta", "Ta", "Ta", "Ta", "Ta", "Ta", "Ta", "Ta", "Ta", "Ta", "Ta", "Ta", "Ta", "Ta", "Ta", "Ta"], "cartesian_positions_angstrom": [[-2.042, 2.164, -14.465], [-2.061, 5.124, -14.458], [-4.832, 1.167, -14.432], [-7.561, 3.132, -14.451], [-7.594, 6.093, -14.442], [-4.808, 4.131, -14.457], [-3.437, 6.152, -12.176], [-0.722, 1.141, -12.169], [-3.448, 3.248, -12.196], [-0.667, 4.108, -12.283], [-6.188, 2.076, -12.126], [-6.171, 4.999, -12.228], [-4.462, 1.717, -10.194], [-7.799, 2.851, -10.273], [-7.56, 5.879, -10.272], [-2.16, 4.891, -10.278], [-2.02, 2.316, -9.91], [-4.816, 4.514, -9.524], [-4.298, 5.959, -7.189], [-8.228, 6.233, -6.999], [-6.206, 1.591, -7.408], [-2.114, 1.366, -7.406], [-4.156, 4.554, -5.194], [0.0, 4.554, -5.194], [-6.233, 2.951, -5.194], [-2.078, 2.951, -5.194], [-4.156, 0.0, -3.117], [-6.233, 1.348, -3.117], [0.0, 0.0, -3.117], [-2.078, 1.348, -3.117], [-4.156, 4.554, -1.039], [0.0, 4.554, -1.039], [-6.233, 2.951, -1.039], [-2.078, 2.951, -1.039], [-4.156, 0.0, 1.039], [-6.233, 1.348, 1.039], [0.0, 0.0, 1.039], [-2.078, 1.348, 1.039], [-4.156, 4.554, 3.117], [0.0, 4.554, 3.117], [-6.233, 2.951, 3.117], [-2.078, 2.951, 3.117], [-4.156, 0.0, 5.194], [-6.233, 1.348, 5.194], [0.0, 0.0, 5.194], [-2.078, 1.348, 5.194], [-8.332, 4.815, 7.306], [-1.894, 3.021, 7.161], [-4.108, 4.463, 7.332], [-6.37, 3.175, 7.115], [-1.317, 1.83, 9.635], [-4.073, 4.934, 9.772], [-4.007, 1.541, 10.168], [-6.84, 5.865, 10.314], [-6.882, 2.987, 10.238], [-1.563, 4.775, 10.229], [-8.408, 0.959, 12.162], [-2.902, 3.044, 12.103], [-8.404, 3.909, 12.14], [-2.872, 5.976, 12.159], [-5.604, 1.934, 12.218], [-5.54, 4.847, 12.256], [-1.458, 1.952, 14.395], [-1.459, 4.912, 14.422], [-7.017, 5.903, 14.429], [-7.008, 2.938, 14.422], [-4.222, 0.965, 14.442], [-4.226, 3.9, 14.452], [-8.395, 0.915, 16.717], [-8.4, 3.861, 16.729], [-2.836, 2.894, 16.714], [-5.603, 1.912, 16.738], [-2.851, 5.844, 16.728], [-5.608, 4.867, 16.725], [-1.454, 1.834, 18.984], [-1.454, 4.787, 18.999], [-4.228, 3.792, 18.996], [-7.011, 2.852, 19.001], [-4.233, 0.834, 18.985], [-7.001, 5.788, 18.986]]}}], "notes_on_the_results": {"notes": ["in cells 1 and 2 the two interfaces together are rich in the semiconductor's anions, as the search could choose among a face's endings and add atoms; a real contact with fewer to draw on could have another barrier", "the search could add or remove atoms at the chemical potentials given, as if from a reservoir, and the interface energy includes what that gained; had the two crystals been their only source, with pure elements left over or the alloy's proportions shifted, the same cells would give 0.80 J/m², or less if those elements reacted in turn"]}, "run_times": ["structure search with the learned potential PET-MAD, 3 runs (80 to 177 atoms): 479 to 840 s each on 16 vCPUs (AMD EPYC).", "r²SCAN relaxation in our DFT code, 2 runs (80 to 162 atoms): 182 to 371 s each on 16 vCPUs (AMD EPYC).", "r²SCAN single point in our DFT code (162 atoms): 688 s on 60 vCPUs (AMD EPYC).", "r²SCAN single point in our DFT code (80 atoms): 98 s on 16 vCPUs (Intel Xeon)."]}